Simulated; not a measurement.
{"formula": "BaLaPdS3", "space_group": "Cmcm", "property": "optical response and colour of a metal", "method": {"name": "r²SCAN+rVV10", "program": "dft", "known_error": "In our tests on 21 metals, its reflectance near 633 nm missed the measured one by 4 percentage points in the median, but by 19 to 28 in copper, TiN and AuAl₂, and in an earlier test by 38 in VN."}, "notes": ["The spectrum is that of independent particles, without local fields or spin–orbit coupling. The free electrons' damping isn't calculated, but taken as 0.1 eV. The transitions between bands are smeared by 0.1 eV, and their lifetimes, which would smooth peaks and dips, are left out.", "A reflectance is a flat surface's at normal incidence, and the colour is that of its mirror reflection in daylight. They and ε are means over polarisations. The film is free-standing and has that mean ε, and the sunlight is AM1.5G. The sphere is far smaller than the wavelength, and a value for a range is a mean over photon energy.", "r²SCAN+rVV10 misplaces the f levels of La, so the transitions from or to them are unreliable.", "The lowest plasmon is taken as the first energy at which ε₁ rises through zero with an ε₂ under 2, or under 5 if that zero is sharp. The strongest peak of energy loss can lie far higher."], "caution": "The crystal's structure or ground state is in some doubt; see the notes after the results.", "values": {"unscreened_plasma_energy_of_free_electrons_eV": 1.87, "least_unscreened_plasma_energy_over_polarisations_eV": 1.06, "polarisation_of_plasmon_and_onset": "along a", "lowest_plasmon_eV": 1.27, "interband_onset_eV": null, "width_of_clear_window_above_plasmon_eV": 0.05, "reflectance_percent": {"450 nm": 22, "550 nm": 18, "633 nm": 18, "650 nm": 17}, "permittivity_at_633_nm": {"ε1": 5.7, "ε2": 1.5}, "interband_ε2": {"0.5 eV": 20, "0.75 eV": 3.1, "1 eV": 0.44, "1.25 eV": 1.7, "1.5 eV": 2.0, "2 eV": 1.5, "3 eV": 1.6, "5 eV": 5.0}, "colour_CIELAB": {"L*": 50, "a*": 3, "b*": -6, "C*": 7}, "sunlight_absorbed_by_an_opaque_piece_percent": 74, "daylight_through_a_10_nm_film_percent": 80, "width_of_hyperbolic_range_eV": 0.35, "absorption_of_a_small_sphere_in_water_um2_per_um3": {"400 to 700 nm": 3.6, "700 to 1350 nm": 8.8}, "mean_interband_ε2_from_800_to_2500_nm": 3.8}, "structure": {"cell": {"a": 4.109, "b": 13.612, "c": 10.742}, "sites": [["Ba", "4c", 0, 0.2528, 0.25], ["La", "4a", 0, 0, 0], ["Pd", "4c", 0, 0.521, 0.25], ["S", "4c", 0, 0.9272, 0.25], ["S", "8f", 0, 0.3599, 0.5709]], "relaxed_in": "r²SCAN+rVV10", "starting_structure": "a calculated one from the Alexandria database"}, "ground_state": {"method": "r²SCAN+rVV10", "program": "dft", "energy_above_hull_meV_per_atom": 95, "magnetic_order": "none", "kind_of_order_is_decided_in_this_method": false}, "notes_on_the_results": {"notes": ["The free electrons' plasma energy is 1.87 eV (2.8 along a, 1.3 along b and 1.1 along c). The plasmon is given for light polarised along a, where the crystal conducts best. With the transitions between bands, the lowest plasmon lies at 1.27 eV, where that polarisation's ε₁ rises through zero and ε₂, with the free electrons' part, is 1.2. By axis, the lowest plasmons are: 1.27 eV along a, 0.79 eV along b and 0.86 eV (a zero at 0.37 eV is too damped) along c.", "Up to 8 eV, the mean ε₂ of the transitions between bands has local peaks of 2.0 at 1.5 eV, 1.6 at 2.1 eV, 8.3 at 3.5 eV and 6.9 at 6.3 eV. For light polarised along a, the ε₂ of the transitions between bands is already over 1 at 0.3 eV, the lowest energy that is looked at, so no onset is given. But it falls under 1 higher up. Counting only energies below 5 eV, it stays there longest from 2.43 eV, and that stretch ends at 2.98 eV. It stays under 1 from the plasmon up to 1.32 eV, which is a clear window of 0.05 eV, less than the transitions are smeared by.", "At 633 nm, depending on the polarisation, it reflects 15% along a, 21% along b and 19% along c, a contrast of 6 points.", "Between 0.5 and 5 eV, a small sphere of it in water absorbs with its most prominent peak at 1.08 eV, where its cross-section for each volume is 39 μm² per μm³ and ε is −3.7 + 1.0i for the polarisation that absorbs most. The sphere's plasmon needs ε₁ near −3.5 and a small ε₂.", "From 0.84 eV to 1.19 eV the crystal is hyperbolic: ε₁ is negative for one polarisation and positive for another, and in both larger in size than ε₂. The loss matters least at 0.95 eV, where ε is −8.4 + 1.0i along a, 3.0 + 0.32i along b and 2.5 + 0.81i along c. Its lower end is set by the positive ε₁, and just beyond it ε is 0.77 + 0.99i along b. Its upper end is set by the negative ε₁, and just beyond it ε is −1.1 + 1.2i along a.", "The remaining notes are on the crystal's structure and ground state.", "The magnetic order is undecided, since the lowest states are too close to rank with confidence."]}, "run_times": {"this_property": ["r²SCAN+rVV10 single point with independent-particle optics (12 atoms, 192 k-points, 186 bands, k·p interpolation between the k-points): 89 s on 16 vCPUs (Intel Xeon)."]}}